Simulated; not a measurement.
{"formula": "Bi2OSe2", "space_group": "P4/nmm", "property": "infrared spectrum", "method": {"name": "r²SCAN+rVV10, from the harmonic vibrations at Γ and the Born charges, with the response to a field in r²SCAN", "program": "dft", "known_error": "In our tests of r²SCAN on 200 measured infrared and Raman lines of 41 crystals, half of the frequencies were within 1.6% and nine in ten within 7%, soft ones worst, but no intensity was compared with a measurement."}, "notes": ["By symmetry, the optical modes are 4A1g + B1g + 5Eg, seen in Raman spectra alone; and 4A2u + 4Eu, seen in infrared spectra alone.", "Only a few kinds of bond are examined in naming a mode's motion, so it may also stretch others.", "The lines are at their harmonic, transverse frequencies. Stability away from Γ wasn't calculated. Intensities are areas, averaged over directions and for a mole of the formula as it's written. A relative one has the largest as 100, and is null where symmetry forbids the line. Brackets give the direction of the field that is absorbed. Only the main shares of the kinetic energy are given.", "The remaining notes are on the crystal's structure and ground state.", "The ground state's two gaps alone don't show whether spin–orbit coupling has inverted the bands.", "Without spin–orbit coupling, the gap in r²SCAN+rVV10 of a compound of Pb, Bi or Po can be far wider than the real one, as it is in PbTe and Bi₂Te₃.", "With spin–orbit coupling a gap in r²SCAN+rVV10 is usually too narrow, unless the bands are inverted, so it needn't be nearer the real one than the gap without."], "caution": "Some of these results are doubtful; see the notes after them.", "values": {"infrared_active_lines": 8, "strongest_line_cm-1": 81, "its_intensity_km_per_mol": 1850, "total_intensity_km_per_mol": 5454, "highest_polar_longitudinal_frequency_cm-1": 480, "lines": [{"frequency_cm-1": 16, "symmetry": "Eu (⊥ c)", "relative_intensity": 7, "raman_active": false, "kinetic_energy": "Bi 83%, Se 16%"}, {"frequency_cm-1": 25, "symmetry": "Eg", "relative_intensity": null, "raman_active": true, "kinetic_energy": "Bi 84%, Se 16%"}, {"frequency_cm-1": 50, "symmetry": "Eg", "relative_intensity": null, "raman_active": true, "kinetic_energy": "Bi 96%"}, {"frequency_cm-1": 55, "symmetry": "A2u (∥ c)", "relative_intensity": 3, "raman_active": false, "kinetic_energy": "Se 51%, Bi 48%"}, {"frequency_cm-1": 57, "symmetry": "Eu (⊥ c)", "relative_intensity": 22, "raman_active": false, "kinetic_energy": "Se 82%, Bi 16%"}, {"frequency_cm-1": 62, "symmetry": "A1g", "relative_intensity": null, "raman_active": true, "kinetic_energy": "Bi 68%, Se 32%"}, {"frequency_cm-1": 75, "symmetry": "Eg", "relative_intensity": null, "raman_active": true, "kinetic_energy": "Se 95%"}, {"frequency_cm-1": 81, "symmetry": "Eu (⊥ c)", "relative_intensity": 100, "raman_active": false, "kinetic_energy": "Se 69%, Bi 29%"}, {"frequency_cm-1": 88, "symmetry": "Eg", "relative_intensity": null, "raman_active": true, "kinetic_energy": "Se 84%, Bi 15%"}, {"frequency_cm-1": 90, "symmetry": "A1g", "relative_intensity": null, "raman_active": true, "kinetic_energy": "Se 88%"}, {"frequency_cm-1": 99, "symmetry": "A2u (∥ c)", "relative_intensity": 2, "raman_active": false, "kinetic_energy": "Bi 58%, Se 40%"}, {"frequency_cm-1": 142, "symmetry": "A1g", "relative_intensity": null, "raman_active": true, "kinetic_energy": "Bi 100%"}, {"frequency_cm-1": 187, "symmetry": "A2u (∥ c)", "relative_intensity": 24, "raman_active": false, "kinetic_energy": "Se 80%, Bi 18%"}, {"frequency_cm-1": 223, "symmetry": "Eu (⊥ c)", "relative_intensity": 94, "raman_active": false, "kinetic_energy": "O 93%", "motion": "stretches Bi–O"}, {"frequency_cm-1": 225, "symmetry": "A1g", "relative_intensity": null, "raman_active": true, "kinetic_energy": "Se 79%, Bi 21%"}, {"frequency_cm-1": 357, "symmetry": "B1g", "relative_intensity": null, "raman_active": true, "kinetic_energy": "O 100%", "motion": "stretches Bi–O"}, {"frequency_cm-1": 379, "symmetry": "Eg", "relative_intensity": null, "raman_active": true, "kinetic_energy": "O 99%", "motion": "stretches Bi–O"}, {"frequency_cm-1": 439, "symmetry": "A2u (∥ c)", "relative_intensity": 44, "raman_active": false, "kinetic_energy": "O 91%", "motion": "stretches Bi–O"}]}, "structure": {"origin_choice": 2, "cell": {"a": 4.04, "c": 14.621}, "sites": [["Bi", "2c", 0.25, 0.25, 0.0835], ["Bi", "2c", 0.25, 0.25, 0.6365], ["O", "2a", 0.75, 0.25, 0], ["Se", "2c", 0.25, 0.25, 0.3999], ["Se", "2c", 0.25, 0.25, 0.8168]], "relaxed_in": "r²SCAN+rVV10", "starting_structure": "a calculated one from the Materials Project"}, "ground_state": {"method": "r²SCAN+rVV10", "program": "dft", "energy_above_hull_meV_per_atom": 32, "magnetic_order": "none"}, "notes_on_the_results": {"notes": ["The second strongest line, at 223 cm⁻¹, is 94% as strong as the strongest, so a small error could make them change places.", "The Born charges, as means over directions and each element's atoms, are 5.97 for Bi, −3.89 for O and −4.02 for Se. A line's dipole needn't follow from the mean Born charges, since their principal values run from 4.14 to 7.20 for Bi and from −7.40 to −1.54 for Se.", "The polar mode at 16 cm⁻¹ is so soft that a small error in the forces would move it far.", "The lowest vibration at Γ, at 16 cm⁻¹, is too near zero to tell whether the crystal would distort.", "Spin–orbit coupling more than halves the gap in r²SCAN+rVV10, so these values, which leave it out, may be far off."]}, "run_times": {"this_property": ["r²SCAN+rVV10 finite-difference Γ-point phonons with their ground state, 2 runs (10 atoms): 52 s (128 k-points) and 3.1 min (392 k-points) on 16 vCPUs (AMD EPYC).", "r²SCAN DFPT permittivity and Born charges with their ground state (10 atoms, 128 k-points, 1,024-point k-mesh for the density and further k-points of its own for the field's response): 67 s on 16 vCPUs (AMD EPYC).", "Together these used 81 vCPU-minutes."]}}